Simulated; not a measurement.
{"formula": "Ti3NbRh4", "space_group": "Pmma", "property": "electric field gradients and quadrupole couplings", "method": {"name": "r²SCAN", "program": "dft", "known_error": "In our tests on 74 crystals, 83 quadrupole couplings of various elements lay typically 10% from the measured ones, and within 25% four times in five, though small ones can be far off."}, "caution": "Some of these results are doubtful; see the notes after them.", "values": {"sites": null}, "structure": {"cell": {"a": 8.884, "b": 5.788, "c": 4.686}, "sites": [["Ti", "2a", 0, 0, 0], ["Ti", "2e", 0.25, 0, 0.4275], ["Ti", "2f", 0.25, 0.5, 0.4341], ["Nb", "2b", 0, 0.5, 0], ["Rh", "4h", 0, 0.248, 0.5], ["Rh", "4k", 0.25, 0.2464, 0.9045]], "relaxed_in": "r²SCAN", "starting_structure": "a calculated one from the Alexandria database"}, "ground_state": {"method": "r²SCAN", "program": "dft", "energy_above_hull_meV_per_atom": 78, "magnetic_order": "none"}, "notes_on_the_results": {"notes": ["The gradients are for atoms at rest. Vzz is the tensor's principal value of largest size, in 10²¹ V/m², and η its asymmetry. C_Q is the size of eQVzz/h, for ⁹³Nb, which has spin 9/2 and Q = −320 mb (Stone, IAEA, INDC(NDS)-0833, 2021). A site's number counts its element's sites in the structure's order. None is given as a value, since a gradient at Nb didn't settle.", "The gradient at Nb didn't settle, since its Vzz of about −0.11 changes by 0.06 on a coarser mesh of k-points.", "Vzz at other sites: Ti1 +0.97, Ti2 +0.64, Ti3 +1.12, Rh1 +5.74, Rh2 −0.45 (with η = 0.99, so of unsure sign).", "At another element's site that isn't called unsure, a coarser mesh of k-points may change the gradient by up to a quarter, or by 0.04 × 10²¹ V/m² where it is small."]}, "run_times": {"this_property": ["r²SCAN single point with electric field gradients, 2 runs (16 atoms): 20 s (378 k-points) and 23 s (792 k-points) on 16 vCPUs."]}}